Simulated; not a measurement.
{"material": "amorphous Al₄₆Ge₂₄Mg₁₉Si₁₁ oxide", "family": "silicate glasses and oxynitrides", "design": {"base": "Al", "second": "Mg", "second_percent": 19, "third": "Si", "third_percent": 11, "fourth": "Ge", "fourth_percent": 24, "nitrogen": 0}, "nominal_atomic_percent": {"Al": 17.83, "Ge": 9.3, "Mg": 7.36, "O": 61.24, "Si": 4.26}, "method": "One cell of this glass, which learned potentials quenched from the melt and DFT then relaxed. One cell's values scatter about the glass's. Springs kept the hot anions from pairing. So fast a quench leaves more disorder than a real glass has, and the composition may really crystallise or unmix. VASP then calculated the cells in r²SCAN+rVV10 at one k-point, without spin. A cell counts as relaxed if no force is over 0.15 eV/Å. A learned potential proposes how the ions follow a strain or a field, and directions in which it slides are pinned. That can leave one cell's modulus a fifth too high. The moduli are Voigt's averages, an upper bound. Neighbours are counted within 1.32 times the cation's usual distance to its three nearest anions, and their means are over the cations. The mean bond length averages each kind of bond's median. The formation energy is from the elements' crystals and molecules, whose runs had their own cutoff and k-meshes, with no correction. The electrons' responses are plain r²SCAN's. The spectrum is of independent electrons on a finer mesh, with the empty bands raised by HSE06's shift. Tauc's line is fitted where α is 30,000 to 200,000 per cm, and no gap is given where it ends well below the cells' lowest transitions. The index is at 633 nm, from ε∞ in a finite field, with that spectrum's dispersion.", "check_against_measurements": {"summary": "Against measurements on dense films and bulk glasses of oxides and oxynitrides, this method's mean error, and its root-mean-square error in a change, were: density 1% low and 5% (45 cases); Young's modulus 18% low and 21% (29 cases); index 1% high and 3% (34 cases); dielectric constant κ 3% low and 37% (76 cases); Tauc gap 13% low and 23% (31 cases, and 1 with no value). Over amorphous materials of all sorts, they were 1% high and 2% for 50 bond lengths, and 1% high and 13% for 53 coordination numbers. No formation energy or thermal conductivity was compared.", "properties": {"density": {"bar": "met", "least_change_taken_as_resolved": "12%"}, "Young's modulus": {"bar": "missed, with an error in a change of 21% (23% among films), against a bar of 11% and 64% for predicting no change", "least_change_taken_as_resolved": "26%"}, "refractive index": {"bar": "missed, with an error in a change of 4.1% among films, against a bar of 3.5% and 19% for predicting no change", "least_change_taken_as_resolved": "7%"}, "dielectric constant κ": {"bar": "missed, with an error in a change of 37% (45% among films), against a bar of 15% and 90% for predicting no change", "least_change_taken_as_resolved": "57%"}, "Tauc gap": {"bar": "missed, with an error in a change of 23%, against a bar of 9% and 39% for predicting no change", "least_change_taken_as_resolved": "26%"}, "mean bond length": {"bar": "missed, with an error in a change of 2.7% among films, against a bar of 2% and 22% for predicting no change", "least_change_taken_as_resolved": "4%"}, "mean coordination number": {"bar": "missed, with an error in a change of 13% (15% among films), against a bar of 10% and 69% for predicting no change", "least_change_taken_as_resolved": "17%"}}}, "atoms_in_the_cell": {"Al": 18, "Ge": 10, "Mg": 7, "O": 62, "Si": 4}, "density_g_per_cm3": 3.42, "youngs_modulus_gpa": 89.323, "mean_coordination": 4.436, "mean_bond_length_angstrom": 1.823, "formation_energy_ev_per_atom": -2.717, "bulk_modulus_gpa": 64.668, "shear_modulus_gpa": 35.172, "failures": [], "structure_from_the_learned_potential": {"cubic_cell_side_angstrom": 10.661, "positions_angstrom": {"Al": [[8.211, 8.591, 2.449], [3.946, 0.881, 5.536], [2.271, 2.306, 7.546], [4.829, 8.737, 6.196], [8.502, 10.215, 8.654], [0.973, 10.635, 6.867], [3.768, 5.576, 3.411], [5.318, 3.751, 6.278], [6.359, 5.016, 9.302], [8.387, 3.072, 5.022], [3.77, 1.63, 10.385], [5.489, 2.725, 3.724], [1.968, 7.995, 6.612], [5.926, 9.74, 0.297], [9.899, 0.808, 0.717], [1.293, 2.319, 2.138], [5.286, 10.444, 8.184], [10.031, 4.52, 7.382]], "Ge": [[7.982, 3.234, 0.972], [8.703, 7.123, 8.378], [0.044, 0.98, 4.149], [2.375, 5.105, 6.317], [1.601, 5.485, 1.275], [10.285, 7.814, 4.389], [8.65, 5.442, 3.089], [4.323, 7.419, 9.182], [9.403, 1.502, 6.993], [3.958, 0.401, 2.361]], "Mg": [[9.149, 6.346, 0.287], [1.015, 8.443, 9.439], [6.04, 7.088, 1.478], [6.5, 2.212, 8.845], [2.386, 9.394, 3.974], [0.577, 4.403, 4.196], [3.197, 8.237, 0.94]], "O": [[4.618, 8.767, 8.017], [0.359, 2.349, 0.484], [5.412, 1.224, 2.876], [5.212, 6.634, 3.277], [4.659, 3.049, 0.189], [8.016, 6.834, 2.017], [5.205, 10.494, 6.349], [2.967, 6.347, 1.94], [1.404, 9.096, 0.632], [6.091, 3.833, 7.844], [10.573, 3.795, 8.894], [9.192, 1.406, 5.041], [9.842, 10.453, 7.248], [7.301, 3.527, 10.059], [2.775, 1.555, 1.467], [3.639, 9.322, 2.442], [4.4, 4.018, 2.744], [7.932, 1.18, 7.939], [1.033, 2.404, 3.973], [2.695, 0.807, 6.768], [0.552, 1.795, 7.167], [7.475, 5.767, 4.385], [2.224, 2.306, 9.352], [6.62, 10.296, 9.425], [3.199, 3.741, 7.056], [8.981, 4.645, 1.38], [3.176, 0.502, 4.029], [6.612, 3.489, 2.109], [1.253, 4.152, 2.318], [1.553, 9.233, 7.76], [6.042, 7.719, 5.568], [9.575, 8.973, 1.448], [8.827, 8.686, 4.086], [5.635, 5.38, 0.544], [2.73, 7.454, 9.824], [1.78, 4.622, 10.447], [4.638, 1.289, 8.787], [5.078, 8.142, 0.032], [2.461, 5.329, 4.557], [0.765, 10.348, 5.056], [8.433, 1.615, 1.201], [10.158, 6.166, 3.732], [5.129, 6.069, 8.587], [0.106, 0.739, 2.37], [9.657, 10.594, 9.93], [8.984, 3.264, 6.678], [8.018, 8.637, 8.001], [9.082, 5.942, 7.183], [6.699, 3.169, 4.962], [0.466, 7.645, 5.831], [7.712, 6.188, 9.569], [0.862, 8.4, 3.163], [6.769, 9.124, 1.688], [4.483, 2.51, 5.254], [4.568, 0.19, 0.535], [2.596, 6.514, 7.258], [5.024, 5.252, 5.354], [0.317, 6.723, 1.197], [10.077, 7.328, 9.461], [0.699, 4.547, 6.232], [9.246, 3.876, 3.784], [3.225, 8.576, 5.521]], "Si": [[6.019, 6.385, 4.708], [0.995, 3.281, 9.946], [5.241, 4.014, 1.294], [0.383, 8.371, 1.591]]}}, "structure_relaxed_by_dft": {"cubic_cell_side_angstrom": 10.648, "positions_angstrom": {"Al": [[8.194, 8.598, 2.454], [3.933, 0.885, 5.523], [2.272, 2.299, 7.541], [4.826, 8.73, 6.185], [8.481, 10.202, 8.638], [0.973, 10.617, 6.869], [3.766, 5.577, 3.405], [5.332, 3.74, 6.264], [6.357, 5.001, 9.287], [8.381, 3.056, 5.001], [3.748, 1.635, 10.368], [5.486, 2.727, 3.711], [1.972, 7.985, 6.615], [5.91, 9.729, 0.293], [9.885, 0.801, 0.734], [1.288, 2.323, 2.142], [5.269, 10.435, 8.168], [10.008, 4.513, 7.368]], "Ge": [[7.987, 3.233, 0.981], [8.683, 7.113, 8.353], [0.051, 0.967, 4.15], [2.384, 5.099, 6.315], [1.597, 5.486, 1.27], [10.274, 7.806, 4.399], [8.649, 5.437, 3.079], [4.31, 7.389, 9.159], [9.388, 1.492, 6.981], [3.95, 0.404, 2.348]], "Mg": [[9.136, 6.352, 0.282], [1.021, 8.416, 9.435], [6.043, 7.087, 1.47], [6.486, 2.202, 8.844], [2.393, 9.377, 3.963], [0.581, 4.396, 4.195], [3.2, 8.229, 0.936]], "O": [[4.605, 8.756, 8.002], [0.343, 2.351, 0.493], [5.413, 1.224, 2.865], [5.216, 6.626, 3.27], [4.657, 3.043, 0.185], [8.014, 6.838, 2.016], [5.194, 10.487, 6.334], [2.969, 6.345, 1.937], [1.411, 9.097, 0.632], [6.093, 3.819, 7.833], [10.537, 3.791, 8.885], [9.172, 1.389, 5.025], [9.829, 10.428, 7.248], [7.295, 3.514, 10.053], [2.765, 1.564, 1.456], [3.65, 9.3, 2.442], [4.391, 4.018, 2.74], [7.903, 1.175, 7.913], [1.03, 2.403, 3.976], [2.69, 0.801, 6.757], [0.553, 1.788, 7.162], [7.478, 5.761, 4.384], [2.205, 2.297, 9.344], [6.601, 10.295, 9.408], [3.2, 3.731, 7.059], [8.987, 4.648, 1.364], [3.16, 0.507, 4.017], [6.608, 3.497, 2.116], [1.255, 4.151, 2.32], [1.558, 9.221, 7.766], [6.043, 7.714, 5.567], [9.564, 8.98, 1.456], [8.814, 8.679, 4.091], [5.636, 5.379, 0.537], [2.721, 7.424, 9.826], [1.773, 4.614, 10.429], [4.614, 1.293, 8.767], [5.073, 8.13, 0.02], [2.461, 5.334, 4.554], [0.776, 10.323, 5.061], [8.424, 1.61, 1.243], [10.159, 6.157, 3.734], [5.129, 6.045, 8.561], [0.119, 0.733, 2.37], [9.615, 10.593, 9.927], [8.977, 3.255, 6.654], [7.98, 8.628, 7.997], [9.052, 5.928, 7.154], [6.692, 3.163, 4.955], [0.465, 7.634, 5.847], [7.703, 6.177, 9.556], [0.869, 8.393, 3.166], [6.754, 9.115, 1.681], [4.475, 2.51, 5.241], [4.546, 0.187, 0.517], [2.61, 6.512, 7.264], [5.022, 5.244, 5.348], [0.314, 6.729, 1.188], [10.065, 7.318, 9.435], [0.703, 4.546, 6.234], [9.24, 3.861, 3.765], [3.222, 8.557, 5.514]], "Si": [[6.021, 6.378, 4.703], [0.977, 3.277, 9.935], [5.237, 4.014, 1.288], [0.387, 8.375, 1.595]]}}, "run_times": ["melt and quench on the learned potential PET-MAD-S 1.6 (with VASP's single points, to correct its pressure), 6 runs (98 to 103 atoms): 4,463 to 5,760 s each on 4 vCPUs (AMD EPYC).", "r²SCAN+rVV10 relaxation in VASP, 6 runs (98 to 103 atoms): 301 to 964 s each on 16 vCPUs (AMD EPYC, Intel Xeon).", "r²SCAN response to a field in VASP, 4 runs (98 to 103 atoms): 778 to 1,243 s each on 16 vCPUs (AMD EPYC, Intel Xeon).", "r²SCAN+rVV10 force constants in VASP, 4 runs (98 to 103 atoms): 594 to 1,231 s each on 16 vCPUs (AMD EPYC, Intel Xeon).", "r²SCAN+rVV10 elastic constants in VASP, 6 runs (98 to 103 atoms): 946 to 1,913 s each on 16 vCPUs (AMD EPYC, Intel Xeon).", "HSE06 levels in VASP, 4 runs (98 to 103 atoms): 97 to 191 s each on 16 vCPUs (AMD EPYC, Intel Xeon).", "r²SCAN optical spectrum in VASP, 4 runs (98 to 103 atoms): 333 to 741 s each on 16 vCPUs (AMD EPYC, Intel Xeon)."]}